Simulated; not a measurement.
{"formula": "RbAcSnS4", "space_group": "P2_1/m", "property": "lattice thermal conductivity", "of": {"temperature_K": 300}, "method": {"name": "harmonic phonons by finite displacements in r²SCAN+rVV10", "program": "Our DFT code for the forces and phonopy 4.13 for the interpolation, with our own scripts for the force constants and sums", "known_error": "In our tests of r²SCAN, 11 of 136 crystals with a measured structure had an imaginary mode, and in 7 crystals whose lowest mode was at 20i to 73i cm⁻¹, VASP's lay within 9 cm⁻¹ of it."}, "notes": ["The vibrations are calculated without spin–orbit coupling, which can shift them with such heavy atoms.", "The remaining notes are on the crystal's structure and ground state.", "The gap in r²SCAN+rVV10 is typically 20 to 30% too narrow, by our tests."], "caution": "Some of these results are doubtful; see the notes after them.", "structure": {"cell": {"a": 7.062, "b": 6.893, "c": 9.044, "beta": 107.61}, "sites": [["Rb", "2e", 0.2344, 0.25, 0.4367], ["Ac", "2e", 0.2656, 0.25, 0.9427], ["Sn", "2e", 0.719, 0.25, 0.8118], ["S", "2e", 0.9208, 0.25, 0.0787], ["S", "2e", 0.9213, 0.25, 0.6471], ["S", "4f", 0.4904, 0.5135, 0.7781]], "relaxed_in": "r²SCAN+rVV10", "starting_structure": "a calculated one from the Alexandria database"}, "values": {"conductivity_W_per_m_K": null}, "ground_state": {"method": "r²SCAN+rVV10", "program": "our DFT code", "energy_above_hull_meV_per_atom": 14, "magnetic_order": "none"}, "notes_on_the_results": {"notes": ["No conductivity was calculated, since the Boltzmann equation needs every phonon to be real.", "There are imaginary modes at 4 of the 8 wavevectors that were calculated. The lowest calculated mode is 60i cm⁻¹ at Γ. It has 77% of its kinetic energy on S and 21% on Ac, and moves the atoms mostly along b. S moves furthest. So the crystal would distort at 0 K, unless zero-point motion prevents it. Heat can make such a structure stable, which harmonic phonons can't show."]}, "run_times": {"this_property": ["Our DFT code, r²SCAN+rVV10 single point (14 atoms, 48 k-points): 3.1 min on 4 vCPUs (Intel Xeon).", "Our DFT code, r²SCAN+rVV10 single point, 109 runs: from 1.7 min (14 atoms, 48 k-points) to 6.4 min (28 atoms, 24 k-points) on 16 vCPUs, summing to 7.1 h.", "Our DFT code, r²SCAN DFPT permittivity and Born charges with their ground state (14 atoms, 36 k-points, 6×6×6 k-mesh for the field's response in a reduced basis): 7.0 min on 16 vCPUs (Intel Xeon).", "phonopy, phonon spectrum and thermal properties from given force constants (14 atoms): 7 s on 4 vCPUs (Intel Xeon).", "phonopy, phonon density of states from given force constants (14 atoms): 2 s on 4 vCPUs (Intel Xeon).", "Together these used 115 vCPU-hours."]}}